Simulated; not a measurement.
{"formula": "Ca2PbSnCl8", "space_group": "P2/m", "property": "relaxed structure and formation energy", "method": {"name": "r²SCAN+rVV10", "program": "dft"}, "notes": ["A learned potential took the relaxation's first steps, and DFT finished it. No distortion of lower symmetry was looked for, except any that an order of spins or orbitals brings, so the crystal may be unstable against one.", "The values with spin–orbit coupling rest on a further run, with no atom moved. All the others leave it out. In our tests on four compounds of Pb, formation energies lay 0.12 eV per atom below measured enthalpies on average without the coupling, and 0.03 below with it.", "The hull is built from a list of measured and predicted phases of these elements, in the same method. Most of those were relaxed by a learned potential and then loosely by DFT, which in a few left the potential's cell as it was.", "Without spin–orbit coupling, which lowers free atoms of Tl, Pb, Bi and Po, the cohesive energy is too high.", "A label such as Cl1 counts that element's sites, in the structure's order.", "The formation energy is relative to fcc Ca, fcc Pb, grey Sn and Cl₂ molecules.", "Our list of phases has no other structure of this formula, so none was compared.", "Without spin–orbit coupling, the gap in r²SCAN+rVV10 of a halide of Tl or Pb is typically about 10% too narrow.", "With spin–orbit coupling a gap in r²SCAN+rVV10 is usually too narrow, so it needn't be nearer the real one than the gap without."], "structure": {"cell": {"a": 6.322, "b": 8.418, "c": 6.563, "beta": 90.06}, "sites": [["Ca", "2i", 0, 0.2514, 0], ["Pb", "1g", 0.5, 0, 0.5], ["Sn", "1h", 0.5, 0.5, 0.5], ["Cl", "2m", 0.2353, 0, 0.1417], ["Cl", "2n", 0.2369, 0.5, 0.1473], ["Cl", "4o", 0.2431, 0.2539, 0.6573]], "relaxed_in": "r²SCAN+rVV10", "before_relaxation": {"source": "a calculated one from the Alexandria database", "space_group": "P2/m", "cell": {"a": 6.487, "b": 8.573, "c": 6.695, "beta": 90.29}, "sites": [["Ca", "2i", 0, 0.2513, 0], ["Pb", "1g", 0.5, 0, 0.5], ["Sn", "1h", 0.5, 0.5, 0.5], ["Cl", "2m", 0.2145, 0, 0.1606], ["Cl", "2n", 0.2163, 0.5, 0.1654], ["Cl", "4o", 0.2658, 0.2539, 0.6773]]}}, "values": {"formation_energy_eV_per_atom": -2.025, "energy_above_hull_meV_per_atom": 50, "cohesive_energy_eV_per_atom": 3.82, "band_gap_eV": 3.42, "gap_is_direct": false, "least_direct_gap_eV": 3.45, "density_g_per_cm3": 3.28, "volume_Å3_per_atom": 29.1, "magnetic_order": "none", "formation_energy_with_spin_orbit_eV_per_atom": -1.995, "band_gap_with_spin_orbit_eV": 2.97, "least_direct_gap_with_spin_orbit_eV": 3.0, "dimensions_of_bonding": 3, "is_polar": false, "nearest_neighbours_Å": {"Ca–Cl": 2.73, "Sn–Cl": 2.83, "Pb–Cl": 2.88}, "neighbours": {"Ca": "6 Cl (2 at 2.73 and 4 at 2.75 Å) [CaCl₆ octahedron, angles 79 to 100°]", "Pb": "6 Cl at 2.88 Å [PbCl₆ octahedron, angles 84 to 96°]", "Sn": "6 Cl (4 at 2.83 and 2 at 2.85 Å) [SnCl₆ octahedron, angles 86 to 94°]", "Cl1": "2 Ca at 2.75 Å and 1 Pb at 2.88 Å", "Cl2": "2 Ca at 2.75 Å and 1 Sn at 2.85 Å", "Cl3": "1 Ca at 2.73 Å, 1 Sn at 2.83 Å and 1 Pb at 2.88 Å"}, "lowest_mixture_of_other_formulas": [{"formula": "CaCl2", "space_group": "Pbca", "share_of_atoms": 0.5, "formation_energy_eV_per_atom": -2.808, "structure_is_by_analogy": true}, {"formula": "PbCl2", "space_group": "Pnma", "share_of_atoms": 0.25, "formation_energy_eV_per_atom": -1.464, "structure_is_from": "the Materials Project"}, {"formula": "SnCl2", "space_group": "Pnma", "share_of_atoms": 0.25, "formation_energy_eV_per_atom": -1.218, "structure_is_from": "the Materials Project"}], "energy_above_that_mixture_meV_per_atom": 50}, "notes_on_the_results": {"notes": ["Through its 6 Cl, Ca shares edges with 2 Ca, and corners with 4 Pb and 4 Sn. Through its 6 Cl, Pb shares edges with 2 Sn, and corners with 8 Ca. Through its 6 Cl, Sn shares edges with 2 Pb, and corners with 8 Ca.", "The CaCl₂ in the mixture lies 10 meV per atom below a measured form, which is in space group Pnnm (COD 1011280).", "No moments survive from a start with parallel spins.", "The band gap is indirect, from the zone-boundary point k = (0.5, 0.5, 0) to the zone-boundary point k = (0.5, 0, 0). The least direct gap lies at the zone-boundary point k = (0.5, 0, 0). Here k is in the reciprocal axes of the conventional cell."], "on_the_method": {"known_error": "On compounds with a large volume per atom in our tests, it missed measured formation enthalpies by 0.06 eV per atom and volumes by 1.7% on average. Its competing phases and elements may have used any of our builds. Put on one zero, their energies agreed within 0.13 meV per atom in nine of ten, but about one magnetic run in fifty ended in another state."}}, "run_times": {"relaxation_and_ground_state": ["The learned potential PET-MAD, first guess at the structure, which DFT may not use (12 atoms): 8 s on 4 vCPUs (AMD EPYC).", "r²SCAN+rVV10 single point, 2 runs (12 atoms): 13 s (24 k-points) and 23 s (36 k-points, spin-polarised) on 4 vCPUs (Intel Xeon).", "r²SCAN+rVV10 single point (12 atoms, 108 k-points): 9 s on 16 vCPUs (Intel Xeon).", "r²SCAN+rVV10 relaxation (12 atoms, 36 k-points, 5 steps): 5 s on 16 vCPUs (AMD EPYC).", "r²SCAN+rVV10 single point with band energies, 2 runs (12 atoms, 36 k-points): 8 s (bands at 36 k-points) and 13 s (bands at 89 k-points) on 16 vCPUs (Intel Xeon).", "r²SCAN+rVV10+SOC single point with band energies, 2 runs (12 atoms, 24 k-points): 14 s (with a search for the band edges over many further k-points) and 21 s (bands at 13 k-points) on 16 vCPUs (Intel Xeon).", "Together these used 22 vCPU-minutes."]}}